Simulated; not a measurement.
{"subject": "Diffusion of Cu along the coincidence interface of Rh(111) with Ta-terminated WC-type TaN(0001)", "series": ["Solutes and the host's own atoms diffusing along the coincidence interface of Rh(111) with Ta-terminated WC-type TaN(0001), in which the moving element changes", "Diffusion of Cu along interfaces of Rh (fcc), in which the liner or cap changes"], "method": "Plane-wave PAW r²SCAN, at a cutoff of 510 eV, with no spin–orbit coupling, zero-point energy, tunnelling or entropy. The periodic cell has 187 sites and one defect, 10.7 Å from its images. Its size is fixed, as are the atoms at its second interface, 13.3 Å away through the Rh and 10.9 Å on the other side. The perfect crystal's cell has 108 sites, and meshes that are about as dense. A learned potential proposed the defect's forms and the hops between them, some of several atoms at once, from 4.5 Å into the Rh, where heights are negative, to 1.0 Å beyond the interface. The guest wasn't tried on the sites of the TaN or inside that, where it may lie lower. An optimiser of ours then relaxed on r²SCAN's forces the forms that might be lowest, and the forms and saddles of the lowest routes, aiming at 0.03 eV/Å, on 4 k-points and with a Gaussian smearing of 0.25 eV. Those runs had no spin. It passed by those of the host's hops that the potential, corrected by the case's DFT results, put about 0.3 eV or more under their route's top. Hops in which atoms pass from site to site in a ring round the cell were left out. Each relaxed hop was traced from end to end, in steps that move no atom by more than about 1 Å, so a short one may have no points but its ends and its top. No frequencies were calculated. Each energy is a single point on 25 k-points, with a search for lower electronic states, extrapolated from a smearing of 0.15 eV. There the program solves a few k-points and interpolates to the rest, and the search's trials take a coarser mesh. The other methods are such single points on r²SCAN's deciding structures, on 25 k-points, scaled to their own volume of Rh: PBEsol (480 eV, lengths × 0.9943) and RPBE (480 eV, lengths × 1.0142). Lengths, charges and moments are r²SCAN's. A route is a chain of hops that carries Cu on without end, at least partly along the named direction, and its migration barrier is its highest point over that defect's lowest form. A guest and its vacancy or extra atom travel together, within about half the cell's width, so routes on which they part are left out. Each activation energy counts from the lowest state in its own cell, so where the interface binds the mover it can have a higher one than the crystal and still carry more. An activation energy adds the cost of forming that defect from the lowest state of Cu in the same cell, with the host's atoms taken from or given to the perfect crystal.", "known_errors": "In random cases without a gap, a second search, twice as hard and on another potential, changed the easiest direction's value by 0.03 eV on average (2% of the mean value), and by over 0.1 eV in 4 of 32, and the other direction's by 0.02 eV on average (1% of the mean value), and by over 0.1 eV in 3 of 32. In tests, mostly of metals' grain boundaries, a new search in a cell of about twice the area changed the easiest direction's value by 0.15 eV on average (8% of the mean value), and by over 0.1 eV in 7 of 12, and the other direction's by 0.13 eV on average (6% of the mean value), and by over 0.1 eV in 3 of 11. One ordered boundary or interface at 0 K isn't a real one, which is more disordered and has many routes.", "lab_check": "This sort missed its lab check, of activation energies along wires' interfaces. Differences between liners or caps were off by 0.39 eV, or 128% of their measured size. Real liners and caps are often amorphous, and ours are crystals.", "clean_interface": {"method": "r²SCAN", "surface_cells_of_wire_and_partner": [16, 13], "angle_between_their_shortest_lattice_vectors_deg": 13.9, "wire_strain_percent": 0, "partner_principal_strains_percent": [1.5, 1.5], "wire_thickness_A": 13.3, "partner_thickness_A": 10.9, "wire_atoms_in_a_full_layer": 16, "wire_atoms_added_at_the_interface": 0, "wires_outer_layers": [{"atoms": 16, "spacing_from_the_partners_first_layer_A": 2.23}], "pairs_across_the_interface": {"Rh-N": {"shortest_A": 3.6}, "Rh-Ta": {"shortest_A": 2.46, "within_3.74_A": {"pairs_per_nm2": 54.0, "mean_A": 2.97}}}, "work_of_separation_J_m2": 5.8, "work_of_parting_one_layer_within_the_wire_J_m2": 3.48, "found_by": "learned potentials' searches over translations and the number of the wire's atoms, with the lowest forms relaxed in r²SCAN. The orientation and termination were chosen, and the interface was kept sharp."}, "doubts": ["Some of these results are doubtful; see the notes after them."], "in_the_perfect_crystal": [{"defect": "Cu on a site", "searched": {"PET-MAD": {"starts": 5, "forms": 1}, "r²SCAN": {"forms": 1}}, "forms": [{"form": "A", "Cu": {"neighbours_A": {"Rh": [2.68, 2.68, 2.68, 2.68, 2.68, 2.68, 2.68, 2.68, 2.68, 2.68, 2.68, 2.68]}, "next_atom_beyond_those_A": 3.79, "Voronoi_volume_A3": 13.6, "from_the_nearest_Rh_site_A": 0.0, "Bader_charge_e": 0.24}, "over_the_lowest_form_eV": {"r²SCAN": 0.0}}], "lowest_form_over_the_lowest_state_of_Cu_here_eV": {"r²SCAN": 0.0, "PBEsol": 0.0, "RPBE": 0.0}}, {"defect": "Cu in place of Rh, with one Rh vacancy", "searched": {"PET-MAD": {"starts": 20, "forms": 4, "paths": 6}, "r²SCAN": {"forms": 4, "paths": 2}}, "forms": [{"form": "A", "Cu": {"neighbours_A": {"Rh": [2.67, 2.67, 2.68, 2.68, 2.68, 2.68, 2.68, 2.68, 2.69, 2.69, 2.7, 2.7]}, "next_atom_beyond_those_A": 3.79, "Voronoi_volume_A3": 13.6, "from_the_nearest_Rh_site_A": 0.01, "Bader_charge_e": 0.24}, "emptiest_Rh_site_before_it_was_emptied": {"neighbours_A": {"Rh": [2.69, 2.69, 2.69, 2.69, 2.69, 2.69, 2.69, 2.69, 2.69, 2.69, 2.69, 2.69]}, "next_atom_beyond_those_A": 3.8, "Voronoi_volume_A3": 13.7}, "nearest_atom_to_that_site_now_A": 2.64, "Cu_to_that_A": 4.65, "over_the_lowest_form_eV": {"r²SCAN": 0.0}}, {"form": "B", "Cu": {"neighbours_A": {"Rh": [2.67, 2.67, 2.67, 2.68, 2.68, 2.68, 2.68, 2.68, 2.68, 2.68, 2.7, 2.72]}, "next_atom_beyond_those_A": 3.79, "Voronoi_volume_A3": 13.7, "from_the_nearest_Rh_site_A": 0.01, "Bader_charge_e": 0.25}, "emptiest_Rh_site_before_it_was_emptied": {"neighbours_A": {"Rh": [2.69, 2.69, 2.69, 2.69, 2.69, 2.69, 2.69, 2.69, 2.69, 2.69, 2.69, 2.69]}, "next_atom_beyond_those_A": 3.8, "Voronoi_volume_A3": 13.7}, "nearest_atom_to_that_site_now_A": 2.64, "Cu_to_that_A": 5.37, "over_the_lowest_form_eV": {"r²SCAN": 0.02}}, {"form": "C", "Cu": {"neighbours_A": {"Rh": [2.64, 2.64, 2.64, 2.64, 2.67, 2.67, 2.7, 2.7, 2.7, 2.7, 2.73]}, "next_atom_beyond_those_A": 3.72, "Voronoi_volume_A3": 14.6, "from_the_nearest_Rh_site_A": 0.05, "Bader_charge_e": 0.23}, "emptiest_Rh_site_before_it_was_emptied": {"neighbours_A": {"Rh": [2.69, 2.69, 2.69, 2.69, 2.69, 2.69, 2.69, 2.69, 2.69, 2.69, 2.69, 2.69]}, "next_atom_beyond_those_A": 3.8, "Voronoi_volume_A3": 13.7}, "nearest_atom_to_that_site_now_A": 2.64, "Cu_to_that_A": 2.64, "over_the_lowest_form_eV": {"r²SCAN": 0.03}}, {"form": "D", "Cu": {"neighbours_A": {"Rh": [2.67, 2.67, 2.67, 2.67, 2.68, 2.68, 2.68, 2.68, 2.69, 2.69, 2.69, 2.69]}, "next_atom_beyond_those_A": 3.78, "Voronoi_volume_A3": 13.6, "from_the_nearest_Rh_site_A": 0.01, "Bader_charge_e": 0.23}, "emptiest_Rh_site_before_it_was_emptied": {"neighbours_A": {"Rh": [2.69, 2.69, 2.69, 2.69, 2.69, 2.69, 2.69, 2.69, 2.69, 2.69, 2.69, 2.69]}, "next_atom_beyond_those_A": 3.8, "Voronoi_volume_A3": 13.7}, "nearest_atom_to_that_site_now_A": 2.64, "Cu_to_that_A": 3.79, "over_the_lowest_form_eV": {"r²SCAN": 0.09}}], "lowest_form_over_the_lowest_state_of_Cu_here_eV": {"r²SCAN": 1.79, "PBEsol": 2.03, "RPBE": 1.68}, "main_hops": [{"hop": 1, "between_forms": ["C", "C"], "atoms_that_move_A": [["Cu", 2.58]], "Cu_at_the_top": {"neighbours_A": {"Rh": [2.41, 2.41, 2.41, 2.42]}, "next_atom_beyond_those_A": 2.93, "Voronoi_volume_A3": 16.9, "Bader_charge_e": 0.28}, "top_over_its_two_ends_eV": {"r²SCAN": [0.89, 0.89]}, "top_over_the_lowest_form_eV": {"r²SCAN": 0.92}}, {"hop": 2, "between_forms": ["C", "C"], "atoms_that_move_A": [["Rh", 2.62]], "Rh_at_the_top": {"neighbours_A": {"Cu": [2.42], "Rh": [2.43, 2.47, 2.5, 2.83, 2.83, 2.99, 2.99]}, "next_atom_beyond_those_A": 3.45, "Voronoi_volume_A3": 17.1, "Bader_charge_e": 0.04}, "top_over_its_two_ends_eV": {"r²SCAN": [1.63, 1.63]}, "top_over_the_lowest_form_eV": {"r²SCAN": 1.65}}], "lowest_route_in_any_direction": {"hops_in_a_repeat": 4, "repeat_A": 2.69, "highest_hop": 2, "migration_barrier_eV": {"r²SCAN": 1.65, "PBEsol": 1.76, "RPBE": 1.54}}}, {"defect": "Cu as an interstitial, or on a site beside an interstitial Rh atom", "not_calculated": "The learned potential put this defect's forms, and any routes that it found, over 1 eV above another's."}], "at_the_interface": [{"defect": "Cu on a site", "searched": {"PET-MAD": {"starts": 28, "forms": 12}, "r²SCAN": {"forms": 6}}, "forms": [{"form": "A", "Cu": {"height_A": -3.45, "neighbours_A": {"Rh": [2.59, 2.6, 2.65, 2.66, 2.66, 2.68, 2.68, 2.7, 2.72, 2.73, 2.75, 2.75]}, "next_atom_beyond_those_A": 3.72, "Voronoi_volume_A3": 13.6, "from_the_nearest_Rh_site_A": 0.02, "Bader_charge_e": 0.22}, "over_the_lowest_form_eV": {"r²SCAN": 0.0}}, {"form": "B", "Cu": {"height_A": -3.36, "neighbours_A": {"Rh": [2.67, 2.67, 2.67, 2.68, 2.68, 2.68, 2.68, 2.68, 2.68, 2.73, 2.73, 2.74]}, "next_atom_beyond_those_A": 3.8, "Voronoi_volume_A3": 13.8, "from_the_nearest_Rh_site_A": 0.02, "Bader_charge_e": 0.22}, "over_the_lowest_form_eV": {"r²SCAN": 0.03}}, {"form": "C", "Cu": {"height_A": -3.35, "neighbours_A": {"Rh": [2.66, 2.67, 2.67, 2.67, 2.68, 2.69, 2.7, 2.71, 2.71, 2.74, 2.74, 2.78]}, "next_atom_beyond_those_A": 3.65, "Voronoi_volume_A3": 13.9, "from_the_nearest_Rh_site_A": 0.03, "Bader_charge_e": 0.22}, "over_the_lowest_form_eV": {"r²SCAN": 0.06}}], "lowest_form_over_the_lowest_state_of_Cu_here_eV": {"r²SCAN": 0.0, "PBEsol": 0.0, "RPBE": 0.0}}, {"defect": "Cu in place of Rh, with one Rh vacancy", "searched": {"PET-MAD": {"starts": 292, "forms": 294, "paths": 996}, "r²SCAN": {"forms": 46, "paths": 16, "further_tops_looked_at": 17}}, "forms": [{"form": "A", "Cu": {"height_A": -3.42, "neighbours_A": {"Rh": [2.57, 2.6, 2.63, 2.65, 2.67, 2.68, 2.68, 2.68, 2.71, 2.71, 2.76]}, "next_atom_beyond_those_A": 3.72, "Voronoi_volume_A3": 14.3, "from_the_nearest_Rh_site_A": 0.08, "Bader_charge_e": 0.21}, "emptiest_Rh_site_before_it_was_emptied": {"height_A": -1.27, "neighbours_A": {"Ta": [2.46], "Rh": [2.62, 2.63, 2.64, 2.66, 2.66, 2.68, 2.7, 2.71, 2.72]}, "next_atom_beyond_those_A": 3.44, "Voronoi_volume_A3": 14.2}, "nearest_atom_to_that_site_now_A": 2.29, "Cu_to_that_A": 2.71, "over_the_lowest_form_eV": {"r²SCAN": 0.0}}, {"form": "B", "Cu": {"height_A": -3.34, "neighbours_A": {"Rh": [2.65, 2.67, 2.67, 2.68, 2.69, 2.69, 2.7, 2.71, 2.72, 2.72, 2.73, 2.8]}, "next_atom_beyond_those_A": 3.72, "Voronoi_volume_A3": 14.0, "from_the_nearest_Rh_site_A": 0.09, "Bader_charge_e": 0.22}, "emptiest_Rh_site_before_it_was_emptied": {"height_A": -1.27, "neighbours_A": {"Ta": [2.46], "Rh": [2.62, 2.63, 2.64, 2.66, 2.66, 2.68, 2.7, 2.71, 2.72]}, "next_atom_beyond_those_A": 3.44, "Voronoi_volume_A3": 14.2}, "nearest_atom_to_that_site_now_A": 2.29, "Cu_to_that_A": 5.85, "over_the_lowest_form_eV": {"r²SCAN": 0.05}}, {"form": "C", "Cu": {"height_A": -3.29, "neighbours_A": {"Rh": [2.66, 2.68, 2.69, 2.69, 2.7, 2.71, 2.71, 2.71, 2.73, 2.74, 2.75, 2.78]}, "next_atom_beyond_those_A": 3.68, "Voronoi_volume_A3": 14.1, "from_the_nearest_Rh_site_A": 0.09, "Bader_charge_e": 0.21}, "emptiest_Rh_site_before_it_was_emptied": {"height_A": -1.27, "neighbours_A": {"Ta": [2.46], "Rh": [2.62, 2.63, 2.64, 2.66, 2.66, 2.68, 2.7, 2.71, 2.72]}, "next_atom_beyond_those_A": 3.44, "Voronoi_volume_A3": 14.2}, "nearest_atom_to_that_site_now_A": 2.29, "Cu_to_that_A": 4.56, "over_the_lowest_form_eV": {"r²SCAN": 0.09}}, {"form": "D", "Cu": {"height_A": -1.24, "neighbours_A": {"Rh": [2.52, 2.56, 2.57, 2.61, 2.68, 2.69, 2.79, 2.87], "Ta": [2.58, 3.13, 3.17]}, "next_atom_beyond_those_A": 3.45, "Voronoi_volume_A3": 14.6, "from_the_nearest_Rh_site_A": 0.16, "Bader_charge_e": 0.02}, "emptiest_Rh_site_before_it_was_emptied": {"height_A": -1.13, "neighbours_A": {"Ta": [2.48, 3.06, 3.14], "Rh": [2.61, 2.62, 2.69, 2.7, 2.71, 2.75, 2.76, 2.77, 2.8]}, "next_atom_beyond_those_A": 3.75, "Voronoi_volume_A3": 14.5}, "nearest_atom_to_that_site_now_A": 1.96, "Cu_to_that_A": 5.38, "over_the_lowest_form_eV": {"r²SCAN": 0.51}}, {"form": "E", "Cu": {"height_A": -1.17, "neighbours_A": {"Rh": [2.52, 2.53, 2.65, 2.67, 2.7, 2.71, 2.79, 2.86], "Ta": [2.73, 2.75, 3.17]}, "next_atom_beyond_those_A": 3.69, "Voronoi_volume_A3": 15.4, "from_the_nearest_Rh_site_A": 0.13, "Bader_charge_e": 0.01}, "emptiest_Rh_site_before_it_was_emptied": {"height_A": -1.13, "neighbours_A": {"Ta": [2.48, 3.06, 3.14], "Rh": [2.61, 2.62, 2.69, 2.7, 2.71, 2.75, 2.76, 2.77, 2.8]}, "next_atom_beyond_those_A": 3.75, "Voronoi_volume_A3": 14.5}, "nearest_atom_to_that_site_now_A": 1.87, "Cu_to_that_A": 2.59, "host_atoms_well_off_their_sites": 1, "over_the_lowest_form_eV": {"r²SCAN": 0.68}}, {"form": "F", "Cu": {"height_A": -1.24, "neighbours_A": {"Rh": [2.51, 2.58, 2.59, 2.63, 2.64, 2.69, 2.69, 2.8], "Ta": [2.58, 3.05, 3.31]}, "next_atom_beyond_those_A": 3.65, "Voronoi_volume_A3": 14.7, "from_the_nearest_Rh_site_A": 0.17, "Bader_charge_e": -0.03}, "emptiest_Rh_site_before_it_was_emptied": {"height_A": -1.07, "neighbours_A": {"Ta": [2.56, 2.81, 3.15], "Rh": [2.58, 2.63, 2.72, 2.72, 2.73, 2.73, 2.75, 2.8, 2.82]}, "next_atom_beyond_those_A": 3.65, "Voronoi_volume_A3": 14.5}, "nearest_atom_to_that_site_now_A": 2.3, "Cu_to_that_A": 2.8, "over_the_lowest_form_eV": {"r²SCAN": 1.03}}, {"form": "G", "Cu": {"height_A": -1.25, "neighbours_A": {"Rh": [2.49, 2.53, 2.56, 2.61, 2.69, 2.7, 2.77, 2.79], "Ta": [2.57, 3.19, 3.2]}, "next_atom_beyond_those_A": 3.69, "Voronoi_volume_A3": 14.8, "from_the_nearest_Rh_site_A": 0.14, "Bader_charge_e": -0.01}, "emptiest_Rh_site_before_it_was_emptied": {"height_A": -1.08, "neighbours_A": {"Rh": [2.58, 2.66, 2.66, 2.69, 2.75, 2.75, 2.76, 2.79, 2.88], "Ta": [2.67, 2.69, 3.06]}, "next_atom_beyond_those_A": 3.8, "Voronoi_volume_A3": 14.4}, "nearest_atom_to_that_site_now_A": 2.28, "Cu_to_that_A": 2.7, "over_the_lowest_form_eV": {"r²SCAN": 1.06}}], "lowest_form_over_the_lowest_state_of_Cu_here_eV": {"r²SCAN": 1.31, "PBEsol": 1.39, "RPBE": 1.25}, "main_hops": [{"hop": 1, "between_forms": ["one that isn't listed", "one that isn't listed"], "atoms_that_move_A": [["Rh", 1.89], ["Rh", 1.6], ["Rh", 1.1]], "Rh_at_the_top": {"height_A": -1.03, "neighbours_A": {"Rh": [2.46, 2.47, 2.61, 2.63, 2.8, 3.06], "Ta": [2.58, 2.71, 3.05]}, "next_atom_beyond_those_A": 3.16, "Voronoi_volume_A3": 15.4, "Bader_charge_e": -0.45}, "top_over_the_lowest_form_eV": {"r²SCAN": 1.55}}, {"hop": 2, "between_forms": ["E", "D"], "atoms_that_move_A": [["Rh", 2.6], ["Rh", 2.52], ["Cu", 2.47]], "Cu_at_the_top": {"height_A": -1.17, "neighbours_A": {"Rh": [2.41, 2.44, 2.44, 2.59, 2.59, 2.91, 3.0, 3.04], "Ta": [2.7, 2.8, 3.04]}, "next_atom_beyond_those_A": 3.39, "Voronoi_volume_A3": 14.1, "Bader_charge_e": -0.06}, "top_over_its_two_ends_eV": {"r²SCAN": [0.88, 1.05]}, "top_over_the_lowest_form_eV": {"r²SCAN": 1.56}}, {"hop": 3, "between_forms": ["G", "F"], "atoms_that_move_A": [["Rh", 2.0]], "Rh_at_the_top": {"height_A": -1.03, "neighbours_A": {"Rh": [2.57, 2.57, 2.94, 2.94, 2.99, 3.0], "Ta": [2.57, 2.67, 3.11], "Cu": [2.65]}, "next_atom_beyond_those_A": 3.53, "Voronoi_volume_A3": 17.1, "Bader_charge_e": -0.49}, "top": "A saddle that converged only to 0.14 eV/Å.", "top_over_its_two_ends_eV": {"r²SCAN": [0.57, 0.61]}, "top_over_the_lowest_form_eV": {"r²SCAN": 1.63}}], "lowest_route_along_[-101]": {"highest_hop": 3, "migration_barrier_eV": {"r²SCAN": 1.63, "PBEsol": 1.78, "RPBE": 1.51}}, "lowest_route_along_[1-21]": {"highest_hop": 3, "migration_barrier_eV": {"r²SCAN": 1.63, "PBEsol": 1.78, "RPBE": 1.51}}}, {"defect": "Cu as an interstitial, or on a site beside an interstitial Rh atom", "not_calculated": "The learned potential put this defect's forms, and any routes that it found, over 1 eV above another's."}], "result": {"in the perfect crystal": {"carried_in_r²SCAN_by": "Cu in place of Rh, with one Rh vacancy", "activation_energy_eV": {"r²SCAN": 3.44, "PBEsol": 3.78, "RPBE": 3.21}}, "along [-101]": {"carried_in_r²SCAN_by": "Cu in place of Rh, with one Rh vacancy", "activation_energy_eV": {"r²SCAN": 2.94, "PBEsol": 3.17, "RPBE": 2.75}}, "along [1-21]": {"carried_in_r²SCAN_by": "Cu in place of Rh, with one Rh vacancy", "activation_energy_eV": {"r²SCAN": 2.94, "PBEsol": 3.17, "RPBE": 2.75}}, "segregation_energy_eV_negative_if_bound": {"r²SCAN": -0.2, "PBEsol": -0.2, "RPBE": -0.18}, "easiest_top_over_the_lowest_state_in_the_perfect_crystal_eV": {"r²SCAN": 2.74, "PBEsol": 2.97, "RPBE": 2.57}, "easiest_direction_less_the_perfect_crystal_eV": {"r²SCAN": -0.5, "PBEsol": -0.61, "RPBE": -0.46}, "agreement": "The methods agree on the sign. In r²SCAN, PBEsol and RPBE the activation energy is lower along the interface. They span 0.15 eV, or 25% of the largest.", "with_the_segregation_energy_counted": {"about": "That difference plus the segregation energy is the change in the activation energy of the flux of Cu, while it's dilute and in equilibrium with the perfect crystal. A strongly bound one soon fills its sites, and then gains less.", "easiest_direction_less_the_perfect_crystal_eV": {"r²SCAN": -0.7, "PBEsol": -0.81, "RPBE": -0.64}, "agreement": "The methods agree on the sign. In r²SCAN, PBEsol and RPBE that flux has a lower activation energy along the interface. They span 0.17 eV, or 21% of the largest."}, "log10_rates": {"about": "The common logarithm of (kT/h) exp(−E/kT), per second, with that activation energy as E. The prefactor is assumed, and entropies and correlation are left out, so it may be off by a few powers of ten.", "at_100_C": {"easiest direction": {"r²SCAN": -26.8, "PBEsol": -29.9, "RPBE": -24.3, "spread": 5.6}, "perfect crystal": {"r²SCAN": -33.6, "PBEsol": -38.2, "RPBE": -30.5, "spread": 7.7}}, "at_400_C": {"easiest direction": {"r²SCAN": -8.9, "PBEsol": -10.6, "RPBE": -7.4, "spread": 3.2}, "perfect crystal": {"r²SCAN": -12.6, "PBEsol": -15.2, "RPBE": -10.9, "spread": 4.3}}}}, "structures": {"of": "Cu in place of Rh, with one Rh vacancy, at the interface, relaxed in r²SCAN", "cell_A": [[10.7495, 0.0, 0.0], [-5.3747, 9.3093, 0.0], [-5.3747, 3.1031, 24.1894]], "interface_at_z_A": 12.09, "symbols": "N N N N N N N N N N N N N Ta Ta Ta Ta Ta Ta Ta Ta Ta Ta Ta Ta Ta Rh Rh Rh Rh Rh Rh Rh Rh Rh Rh Rh Rh Rh Rh Rh Rh Ta Ta Ta Ta Ta Ta Ta Ta Ta Ta Ta Ta Ta N N N N N N N N N N N N N Ta Ta Ta Ta Ta Ta Ta Ta Ta Ta Ta Ta Ta N N N N N N N N N N N N N Ta Ta Ta Ta Ta Ta Ta Ta Ta Ta Ta Ta Ta Rh Rh Rh Rh Rh Rh Rh Rh Rh Rh Rh Rh Rh Rh Rh Rh Rh Rh Rh Rh Rh Rh Rh Rh Rh Rh Rh Rh Rh Rh Rh Rh Rh Rh Rh Rh Rh Rh Rh Rh Rh Rh Rh Rh Rh Rh Rh Rh Rh Rh Rh Rh Rh Rh Rh Rh Rh Rh Rh Rh Rh Rh Rh Rh Rh Rh Rh Rh Rh Rh Rh Rh Rh Rh Rh Rh Rh Rh Cu", "lowest_form_A": [[-4.19, 4.28, 20.4], [-6.25, 6.43, 20.37], [3.67, 3.55, 20.37], [2.47, 8.57, 20.37], [1.62, 5.72, 20.35], [0.8, 2.88, 20.37], [0.4, 10.71, 20.4], [-0.43, 7.85, 20.37], [-1.28, 5.03, 20.37], [-7.46, 11.48, 20.4], [-2.5, 10.01, 20.39], [-3.35, 7.15, 20.39], [-5.4, 9.31, 20.39], [-2.53, 3.9, 21.87], [-4.65, 5.93, 21.86], [5.28, 3.03, 21.87], [-6.62, 8.07, 21.86], [3.23, 5.2, 21.83], [-2.97, 11.68, 21.86], [-8.63, 10.22, 21.87], [1.27, 7.37, 21.83], [0.37, 4.59, 21.83], [-5.81, 11.04, 21.86], [-0.8, 9.49, 21.86], [-1.66, 6.72, 21.86], [-3.75, 8.82, 21.84], [0.38, 0.38, 0.05], [-6.38, 5.85, 24.04], [-7.96, 8.1, 24.03], [-3.88, 7.31, 0.05], [3.0, 0.16, 0.05], [-3.61, 5.72, 24.09], [-5.05, 8.05, 24.04], [-6.5, 10.25, 24.09], [0.36, 3.27, 24.04], [-1.03, 5.54, 24.03], [-2.44, 8.08, 24.04], [-3.77, 10.33, 24.04], [3.1, 3.51, 24.03], [1.62, 5.72, 23.97], [0.14, 8.04, 24.04], [-1.14, 10.49, 24.09], [-2.49, 3.94, 13.21], [-4.63, 5.98, 13.21], [5.36, 3.09, 13.05], [-6.62, 8.1, 13.2], [3.24, 5.2, 13.23], [2.46, 2.38, 13.19], [2.13, 10.27, 13.17], [1.27, 7.39, 13.24], [0.38, 4.59, 13.24], [-0.42, 1.74, 13.2], [-0.77, 9.53, 13.19], [-1.64, 6.75, 13.22], [-3.74, 8.84, 13.2], [-4.16, 4.32, 14.64], [4.51, 6.45, 14.69], [3.71, 3.56, 14.64], [2.48, 8.6, 14.69], [1.64, 5.73, 14.72], [0.82, 2.88, 14.69], [0.42, 10.76, 14.61], [-0.41, 7.88, 14.7], [-1.25, 5.05, 14.71], [-2.07, 2.18, 14.66], [-2.48, 10.02, 14.66], [-3.33, 7.17, 14.67], [-5.39, 9.33, 14.66], [-2.5, 3.83, 16.09], [-4.57, 5.97, 16.09], [5.36, 3.1, 16.04], [-6.63, 8.13, 16.09], [3.29, 5.25, 16.09], [2.47, 2.38, 16.08], [2.06, 10.28, 16.07], [1.23, 7.41, 16.1], [0.4, 4.54, 16.1], [-5.8, 10.99, 16.09], [-0.83, 9.55, 16.08], [-1.67, 6.69, 16.1], [-3.74, 8.84, 16.08], [-4.16, 4.29, 17.52], [-6.22, 6.44, 17.53], [3.71, 3.57, 17.52], [2.47, 8.6, 17.53], [1.64, 5.73, 17.53], [0.81, 2.86, 17.53], [0.4, 10.75, 17.52], [-0.43, 7.88, 17.53], [-1.27, 5.02, 17.53], [-7.46, 11.46, 17.53], [-2.5, 10.02, 17.52], [-3.34, 7.16, 17.53], [-5.39, 9.32, 17.53], [-2.52, 3.82, 18.97], [-4.58, 5.96, 18.97], [5.35, 3.09, 18.96], [-6.64, 8.12, 18.97], [3.28, 5.24, 18.96], [-2.92, 11.68, 18.96], [-8.7, 10.26, 18.97], [1.22, 7.4, 18.96], [0.38, 4.53, 18.96], [-5.81, 10.98, 18.97], [-0.84, 9.54, 18.97], [-1.68, 6.68, 18.97], [-3.75, 8.83, 18.97], [-3.77, 8.8, 2.25], [0.27, 1.88, 2.19], [-1.12, 4.17, 2.15], [-2.48, 6.46, 2.18], [-1.04, 8.76, 2.19], [2.98, 1.78, 2.18], [1.62, 4.14, 2.14], [0.26, 6.46, 2.14], [1.64, 8.82, 2.14], [5.66, 1.79, 2.14], [4.29, 4.1, 2.14], [2.95, 6.48, 2.13], [4.31, 8.86, 2.18], [8.33, 1.85, 2.14], [6.94, 4.13, 2.14], [5.59, 6.45, 2.18], [-2.43, 8.0, 4.39], [1.6, 1.04, 4.39], [0.25, 3.38, 4.35], [-1.1, 5.68, 4.37], [0.26, 7.99, 4.35], [4.3, 1.02, 4.36], [2.93, 3.36, 4.35], [1.6, 5.68, 4.35], [2.94, 8.01, 4.35], [6.98, 1.02, 4.34], [5.61, 3.35, 4.34], [4.26, 5.68, 4.35], [-5.13, 8.01, 4.38], [-1.09, 1.05, 4.36], [-2.44, 3.37, 4.34], [-3.8, 5.68, 4.36], [-1.08, 7.23, 6.56], [-2.44, 9.57, 6.56], [1.57, 2.59, 6.56], [0.24, 4.9, 6.57], [1.58, 7.21, 6.57], [0.24, 9.56, 6.53], [4.26, 2.58, 6.54], [2.93, 4.9, 6.58], [4.27, 7.2, 6.56], [2.92, 9.53, 6.53], [6.95, 2.56, 6.51], [5.62, 4.88, 6.54], [-3.78, 7.22, 6.56], [-5.14, 9.55, 6.55], [-1.12, 2.57, 6.54], [-2.45, 4.89, 6.55], [0.22, 6.44, 8.78], [-1.14, 8.81, 8.75], [2.87, 1.81, 8.73], [1.58, 4.12, 8.78], [2.93, 6.45, 8.78], [1.54, 8.75, 8.73], [4.29, 4.15, 8.76], [-5.09, 6.43, 8.75], [4.27, 8.74, 8.73], [8.26, 1.73, 8.69], [-3.81, 4.09, 8.73], [-2.44, 6.45, 8.75], [-3.8, 8.78, 8.73], [0.2, 1.75, 8.74], [-1.12, 4.07, 8.75], [1.57, 5.69, 11.12], [0.1, 7.97, 11.04], [-1.17, 10.5, 10.94], [3.01, 3.48, 10.99], [4.31, 5.74, 11.01], [2.76, 8.03, 11.04], [1.36, 10.38, 10.82], [-3.72, 5.56, 10.98], [-5.11, 7.96, 11.02], [-6.6, 10.22, 10.99], [-2.51, 3.2, 10.87], [-1.08, 5.51, 11.06], [-2.47, 8.02, 11.02], [-3.86, 10.32, 11.03], [0.27, 3.28, 11.02], [5.55, 1.84, 8.68]], "top_of_the_easiest_route_A": [[-4.19, 4.28, 20.4], [-6.25, 6.43, 20.37], [3.67, 3.55, 20.37], [2.47, 8.57, 20.37], [1.62, 5.72, 20.35], [0.8, 2.88, 20.37], [0.4, 10.71, 20.4], [-0.43, 7.85, 20.37], [-1.28, 5.03, 20.37], [-7.46, 11.48, 20.4], [-2.5, 10.01, 20.39], [-3.35, 7.15, 20.39], [-5.4, 9.31, 20.39], [-2.53, 3.9, 21.87], [-4.65, 5.93, 21.86], [5.28, 3.03, 21.87], [-6.62, 8.07, 21.86], [3.23, 5.2, 21.83], [-2.97, 11.68, 21.86], [-8.63, 10.22, 21.87], [1.27, 7.37, 21.83], [0.37, 4.59, 21.83], [-5.81, 11.04, 21.86], [-0.8, 9.49, 21.86], [-1.66, 6.72, 21.86], [-3.75, 8.82, 21.84], [0.38, 0.38, 0.05], [-6.38, 5.85, 24.04], [-7.96, 8.1, 24.03], [-3.88, 7.31, 0.05], [3.0, 0.16, 0.05], [-3.61, 5.72, 24.09], [-5.05, 8.05, 24.04], [-6.5, 10.25, 24.09], [0.36, 3.27, 24.04], [-1.03, 5.54, 24.03], [-2.44, 8.08, 24.04], [-3.77, 10.33, 24.04], [3.1, 3.51, 24.03], [1.62, 5.72, 23.97], [0.14, 8.04, 24.04], [-1.14, 10.49, 24.09], [-2.63, 3.82, 13.2], [-4.71, 5.88, 13.19], [5.24, 3.0, 13.21], [-6.69, 8.06, 13.14], [3.2, 5.19, 13.24], [2.36, 2.37, 13.23], [2.0, 10.17, 13.2], [1.11, 7.36, 13.15], [0.33, 4.54, 13.24], [-0.49, 1.72, 13.2], [-0.96, 9.5, 13.19], [-1.78, 6.66, 13.23], [-3.8, 8.79, 13.21], [-4.25, 4.26, 14.68], [4.46, 6.42, 14.67], [3.63, 3.54, 14.7], [2.4, 8.54, 14.65], [1.56, 5.71, 14.69], [0.75, 2.86, 14.71], [0.34, 10.69, 14.68], [-0.51, 7.85, 14.67], [-1.34, 4.99, 14.69], [-2.15, 2.13, 14.66], [-2.56, 10.0, 14.7], [-3.41, 7.12, 14.68], [-5.45, 9.29, 14.65], [-2.56, 3.79, 16.09], [-4.63, 5.94, 16.09], [5.3, 3.07, 16.1], [-6.69, 8.1, 16.07], [3.23, 5.23, 16.1], [2.41, 2.36, 16.1], [2.0, 10.24, 16.08], [1.16, 7.38, 16.07], [0.33, 4.52, 16.1], [-5.86, 10.96, 16.09], [-0.9, 9.52, 16.09], [-1.74, 6.66, 16.1], [-3.8, 8.81, 16.09], [-4.2, 4.27, 17.53], [-6.26, 6.43, 17.52], [3.66, 3.55, 17.54], [2.42, 8.57, 17.52], [1.59, 5.71, 17.52], [0.76, 2.84, 17.54], [0.36, 10.71, 17.53], [-0.47, 7.86, 17.53], [-1.31, 4.99, 17.53], [-7.5, 11.44, 17.53], [-2.54, 10.0, 17.54], [-3.38, 7.14, 17.53], [-5.44, 9.29, 17.53], [-2.54, 3.81, 18.98], [-4.6, 5.95, 18.97], [5.33, 3.08, 18.98], [-6.66, 8.1, 18.96], [3.26, 5.23, 18.96], [-2.94, 11.68, 18.97], [-8.72, 10.25, 18.97], [1.2, 7.38, 18.95], [0.36, 4.52, 18.96], [-5.84, 10.97, 18.97], [-0.87, 9.52, 18.97], [-1.71, 6.67, 18.97], [-3.77, 8.82, 18.97], [-3.71, 8.87, 2.25], [0.34, 1.95, 2.18], [-1.05, 4.24, 2.14], [-2.42, 6.54, 2.18], [-0.97, 8.84, 2.18], [3.05, 1.85, 2.17], [1.68, 4.21, 2.13], [0.32, 6.54, 2.13], [1.71, 8.89, 2.14], [5.73, 1.87, 2.14], [4.35, 4.17, 2.15], [3.0, 6.55, 2.13], [4.37, 8.92, 2.18], [8.4, 1.93, 2.13], [7.02, 4.2, 2.15], [5.64, 6.52, 2.2], [-2.33, 8.12, 4.38], [1.7, 1.15, 4.38], [0.37, 3.5, 4.36], [-0.98, 5.81, 4.35], [0.38, 8.12, 4.34], [4.39, 1.14, 4.34], [3.03, 3.47, 4.35], [1.7, 5.8, 4.34], [3.04, 8.12, 4.35], [7.09, 1.14, 4.33], [5.72, 3.47, 4.34], [4.36, 5.78, 4.36], [-5.03, 8.11, 4.39], [-0.98, 1.16, 4.36], [-2.32, 3.49, 4.35], [-3.69, 5.79, 4.37], [-0.93, 7.39, 6.54], [-2.31, 9.71, 6.54], [1.71, 2.72, 6.57], [0.4, 5.06, 6.58], [1.72, 7.37, 6.57], [0.38, 9.72, 6.51], [4.4, 2.74, 6.53], [3.06, 5.04, 6.58], [4.39, 7.34, 6.56], [3.06, 9.68, 6.52], [7.11, 2.73, 6.5], [5.76, 5.04, 6.56], [-3.64, 7.36, 6.55], [-5.0, 9.68, 6.56], [-0.95, 2.72, 6.53], [-2.28, 5.06, 6.54], [0.39, 6.66, 8.86], [-0.96, 9.01, 8.69], [3.09, 1.98, 8.73], [1.75, 4.25, 8.79], [3.04, 6.63, 8.78], [1.71, 8.99, 8.71], [5.76, 2.02, 8.65], [4.46, 4.33, 8.78], [-4.92, 6.61, 8.77], [4.44, 8.88, 8.71], [8.47, 1.92, 8.67], [-3.54, 4.3, 8.72], [-2.24, 6.65, 8.69], [-3.64, 8.94, 8.73], [0.38, 1.89, 8.77], [-0.91, 4.28, 8.72], [1.8, 5.63, 11.07], [-1.09, 8.06, 11.07], [3.35, 3.55, 11.12], [4.37, 6.07, 11.06], [2.46, 8.15, 11.11], [1.65, 10.68, 10.83], [6.02, 3.95, 11.05], [-3.24, 6.06, 11.03], [-4.86, 8.16, 11.01], [-6.53, 10.2, 10.99], [-2.05, 3.34, 10.87], [-0.71, 5.52, 11.08], [-3.15, 10.17, 11.11], [0.7, 3.11, 11.13], [-0.76, 10.69, 10.84]]}, "notes_on_the_results": {"doubts": ["For Cu in place of Rh, with one Rh vacancy, at the interface: the host can rebuild around it into a structure that is 0.97 eV lower in r²SCAN, at the relaxations' settings. That was set aside, so its forms here are only metastable, and a route through rebuilt ones might have a lower top."]}, "run_times": ["search for forms and paths on the learned potential PET-MAD, 20 runs (107 to 187 atoms): 3 to 2,635 s each on 8 vCPUs (AMD EPYC, Intel Xeon).", "search for forms and paths on the learned potential PET-MAD, 2 runs (186 to 188 atoms): 6,981 to 12,096 s each on 16 vCPUs (AMD EPYC).", "force constants on the learned potential PET-MAD, from which DFT's optimiser starts, 26 runs (186 to 187 atoms): 57 to 412 s each on 8 vCPUs (AMD EPYC, Intel Xeon).", "r²SCAN relaxations of forms, paths and saddles in the DFT code, 27 runs (186 to 187 atoms): 19 to 377 s each on one H100.", "r²SCAN single point, with a search for lower electronic states, in the DFT code, 15 runs (108 to 187 atoms): 38 to 139 s each on one H100.", "PBEsol stresses of the perfect crystal, for its lattice, in the DFT code (1 atoms): 6 s on 16 vCPUs (AMD EPYC).", "PBEsol single point, with a search for lower electronic states, in the DFT code, 9 runs (107 to 187 atoms): 23 to 55 s each on one H100.", "RPBE stresses of the perfect crystal, for its lattice, in the DFT code (1 atoms): 5 s on 16 vCPUs (AMD EPYC).", "RPBE single point, with a search for lower electronic states, in the DFT code, 9 runs (107 to 187 atoms): 24 to 72 s each on one H100.", "r²SCAN single point, with a search for lower electronic states, in the DFT code (187 atoms): 94 s on one H200.", "PBEsol single point, with a search for lower electronic states, in the DFT code, 2 runs (108 to 187 atoms): 21 to 45 s each on one H200.", "RPBE single point, with a search for lower electronic states, in the DFT code, 2 runs (108 to 187 atoms): 22 to 50 s each on one H200.", "r²SCAN relaxations of forms, paths and saddles in the DFT code, 6 runs (107 to 108 atoms): 227 to 617 s each on 8 vCPUs (AMD EPYC, Intel Xeon).", "r²SCAN single point, with a search for lower electronic states, in the DFT code, 6 runs (107 atoms): 373 to 785 s each on 16 vCPUs (AMD EPYC, Intel Xeon)."]}